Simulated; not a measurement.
{"formula": "YCo4In6", "space_group": "C2", "property": "relaxed structure and formation energy", "method": {"name": "r²SCAN", "program": "dft", "known_error": "On magnetic metals in our tests, it missed measured formation enthalpies by 0.08 eV per atom and volumes by 2% on average. Its competing phases and elements may have used any of our builds. Put on one zero, their energies agreed within 0.13 meV per atom in nine of ten, but about one magnetic run in fifty ended in another state."}, "notes": ["A learned potential took the relaxation's first steps, and DFT finished it. No distortion of lower symmetry was looked for, except any that an order of spins or orbitals brings, so the crystal may be unstable against one.", "The hull is built from a list of measured and predicted phases of these elements, in the same method. Most of those were relaxed by a learned potential and then loosely by DFT, which in a few left the potential's cell as it was.", "In our tests the cohesive energies of 22 transition metals missed by 0.4 eV per atom on average, and a compound carries its elements' errors in proportion.", "The states at the Fermi level are averaged over about 0.1 eV.", "A label such as Co1 counts that element's sites, in the structure's order.", "The formation energy is relative to hcp Y (ferromagnetic in r²SCAN, unlike the real metal; the moments lower that metal by about 40 meV per Y atom), ferromagnetic fcc Co (lower in r²SCAN than its usual form) and tetragonal In.", "Our list of phases has no other structure of this formula, so none was compared.", "r²SCAN puts the magnetic metals Cr, Fe and Co too low in energy beside many of their compounds, so one that has been made can seem unstable, most of all where that element is among its competing phases. In our tests, the formation energies of CoSb, Co₂P, Zr₂Co, HfCo₂, FeGe, FeSi and Cr₃Si lay about 0.1 to 0.2 eV per atom above measured ones, but those of Pt's alloys with Cr or Fe (CrPt₃, FePt, FePt₃ and Fe₃Pt) lay about as far below.", "r²SCAN can give a metal moments that are too large, or that the real one lacks, and can choose the wrong order."], "caution": "Some of these results are doubtful; see the notes after them.", "values": {"formation_energy_eV_per_atom": -0.111, "energy_above_hull_meV_per_atom": 86, "cohesive_energy_eV_per_atom": 3.51, "band_gap_eV": 0.0, "states_at_fermi_level_per_eV_per_atom": 0.35, "unenhanced_sommerfeld_coefficient_mJ_per_K2_per_mol_of_atoms": 0.82, "density_g_per_cm3": 7.8, "volume_Å3_per_atom": 19.63, "magnetic_order": "antiferromagnetic", "kind_of_order_is_decided_in_this_method": true, "net_moment_μB_per_formula_unit": 0.0, "dimensions_of_bonding": 3, "is_polar": true, "nearest_neighbours_Å": {"Co–Co": 2.32, "Co–In": 2.57, "Y–Co": 3.2}, "neighbours": {"Y": "4 Co (2 at 3.20 and 2 at 3.49 Å) and 12 In at 3.20 to 3.75 Å", "Co1 and Co2": "2 Co at 2.32 to 2.43 Å, 6 In at 2.57 to 2.79 Å and 1 Y at 3.20 to 3.49 Å [1 more Co at 2.90 Å]", "In1 and In2": "4 Co at 2.57 to 2.65 Å, 4 In at 3.18 to 3.27 Å and 2 Y at 3.30 to 3.41 Å", "In3": "4 Co at 2.62 to 2.77 Å, 8 In at 3.18 to 3.62 Å and 2 Y at 3.20 and 3.75 Å", "In4": "4 Co at 2.59 to 2.79 Å, 2 Y at 3.25 and 3.55 Å and 9 In at 3.26 to 3.67 Å"}, "lowest_mixture_of_other_formulas": [{"formula": "Y2CoIn8", "space_group": "P4/mmm", "share_of_atoms": 0.5, "formation_energy_eV_per_atom": -0.388, "structure_is_from": "the Materials Project"}, {"formula": "Co", "share_of_atoms": 0.258}, {"formula": "CoIn3", "space_group": "P4_2/mnm", "share_of_atoms": 0.242, "formation_energy_eV_per_atom": -0.011, "structure_is_from": "the Materials Project"}], "energy_above_that_mixture_meV_per_atom": 86}, "structure": {"cell": {"a": 11.61, "b": 6.708, "c": 6.701, "beta": 124.16}, "sites": [["Y", "2a", 0, 0, 0], ["Co", "4c", 0.0562, 0.6813, 0.4012], ["Co", "4c", 0.0671, 0.3769, 0.7189], ["In", "2a", 0, 0.5084, 0], ["In", "2b", 0, 0.0294, 0.5], ["In", "4c", 0.2172, 0.3405, 0.5282], ["In", "4c", 0.2208, 0.7115, 0.9032]], "relaxed_in": "r²SCAN", "before_relaxation": {"source": "a calculated one from the Alexandria database", "space_group": "I-42m", "cell": {"a": 6.702, "c": 9.613}, "sites": [["Y", "2a", 0, 0, 0], ["Co", "8i", 0.1544, 0.1544, 0.4363], ["In", "4c", 0, 0.5, 0], ["In", "8i", 0.1854, 0.1854, 0.7173]]}}, "notes_on_the_results": {"notes": ["The crystal's relaxation began in space group I-42m with 11 atoms in the primitive cell, and didn't keep that symmetry.", "Against the structure on which the magnetic orders were first compared, the lowest one's relaxation strains the crystal by up to 1.2% and shifts atoms by up to 0.16 Å."]}, "run_times": {"relaxation_and_ground_state": ["The learned potential PET-OMat, first guess at the structure, which DFT may not use (11 atoms): 9 s on 4 vCPUs (Intel Xeon).", "r²SCAN single point, 5 runs (11 atoms): from 16 s (75 k-points, spin-polarised) to 2.4 min (200 k-points, spin-polarised, light settings) on 4 vCPUs, summing to 5.5 min.", "r²SCAN single point, 12 runs (spin-polarised): from 24 s (11 atoms, 200 k-points, light settings) to 3.1 min (22 atoms, 256 k-points) on 16 vCPUs (Intel Xeon), summing to 12 min.", "r²SCAN relaxation, 5 runs (spin-polarised): from 32 s (11 atoms, 200 k-points, 6 steps) to 2.5 min (22 atoms, 108 k-points, 6 steps) on 16 vCPUs, summing to 7.6 min.", "r²SCAN single point with band energies (22 atoms, 256 k-points, bands at 161 k-points, spin-polarised): 5.3 min on 16 vCPUs (Intel Xeon).", "Together these used 7.1 vCPU-hours."]}}